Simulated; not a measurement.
{"formula": "La2Ni5C3", "space_group": "P4/mbm", "property": "electric field gradients and quadrupole couplings", "method": {"name": "r²SCAN", "program": "our DFT code", "known_error": "In our tests on 74 crystals, 83 quadrupole couplings of various elements lay typically 10% from the measured ones, and within 25% four times in five, though small ones can be far off."}, "notes": ["The gradients are for atoms at rest. Vzz is the tensor's principal value of largest size. A coupling is the size of eQVzz/h, for the isotope's tabulated quadrupole moment Q (Stone, IAEA, INDC(NDS)-0833, 2021). A site's number counts its element's sites in the structure's order."], "caution": "Some of these results are doubtful; see the notes after them.", "structure": {"cell": {"a": 8.266, "c": 4.032}, "sites": [["La", "4g", 0.1627, 0.6627, 0], ["Ni", "2a", 0, 0, 0], ["Ni", "8j", 0.0749, 0.2127, 0.5], ["C", "2b", 0, 0, 0.5], ["C", "4h", 0.4419, 0.9419, 0.5]], "relaxed_in": "r²SCAN", "starting_structure": "a measured one from the Crystallography Open Database"}, "values": {"sites": {"La": {"Vzz_1e21_V_per_m2": 7.16, "asymmetry": 0.73, "Vzz_axis": "at right angles to c", "isotope": "139La", "quadrupole_coupling_size_MHz": 35.7, "highest_NQR_line_MHz": 7.21}, "Ni1": {"Vzz_1e21_V_per_m2": -2.51, "asymmetry": 0.0, "isotope": "61Ni", "quadrupole_coupling_size_MHz": 9.82, "highest_NQR_line_MHz": 4.91}, "Ni2": {"Vzz_1e21_V_per_m2": 3.66, "asymmetry": 0.89, "isotope": "61Ni", "quadrupole_coupling_size_MHz": 14.4, "highest_NQR_line_MHz": 8.08}, "C1": {"Vzz_1e21_V_per_m2": 0.59, "asymmetry": 0.0}, "C2": {"Vzz_1e21_V_per_m2": -2.32, "asymmetry": 0.65}}}, "ground_state": {"method": "r²SCAN", "program": "our DFT code", "energy_above_hull_meV_per_atom": 0, "magnetic_order": "none"}, "notes_on_the_results": {"notes": ["The gradient at Ni1 and Ni2 is less sure than the known error says. In our repeats of gradients over 0.3 × 10²¹ V/m² that passed our other checks, our DFT code's and VASP's sizes differed by over a quarter at 17 of 48 sites of Ni and 12 of 44 of Ir, against 4% of all others.", "At Ni1, Ni2, C1 and C2, a coarser mesh of k-points may change the gradient by up to a quarter, or by 0.04 × 10²¹ V/m² where it is small.", "Where the asymmetry is near 1, Vzz's sign and axis say little."]}, "run_times": {"this_property": ["Our DFT code, r²SCAN single point with electric field gradients, 2 runs (20 atoms): 18 s (350 k-points) and 21 s (704 k-points) on 16 vCPUs (AMD EPYC)."]}}